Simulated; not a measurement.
{"material": "ZrGa₂ on 6H-SiC(0001)", "family": "contacts to silicon carbide", "design": {"semiconductor": "6H-SiC", "face": "(0001)", "contact": "ZrGa2"}, "name": "ZrGa₂ on 6H-SiC(0001)", "semiconductor": "6H-SiC", "semiconductor_face": "(0001)", "contact": "ZrGa2", "contact_structure": "relaxed from COD 1522709", "contact_space_group": "Cmmm", "spin": "none, so any magnetic order is left out", "terminating_element": null, "segregated_element": null, "method": "Periodic cells of alternating semiconductor and contact, each with two interfaces and its own orientation of the contact, which takes the strain. The learned potential PET-MAD chose each cell's endings and arrangement. Our DFT code then relaxed all but the semiconductor's middle in r²SCAN (PAW, 480 eV). A barrier joins r²SCAN's Fermi level to the bulk's HSE06 band edges through the electrostatic potential in that middle, with spin–orbit coupling in the valence edge. It is the named face's, and the interface energy is the mean of that face's and the opposite one's. The interface energy is against the bulk semiconductor and the strained contact, whose strain energy is the learned potential's, at the chemical potentials given, which are in the middle of any range that is left free, and against the pure element for any added atoms. That with no reservoir has each cell at the potentials that favour it least, of those that the two crystals allow. A relaxation has settled once its forces are under 0.12 eV/Å and the next step promises under 0.03 eV, or once they are under 0.35 eV/Å and two steps have gained under 0.03 eV.", "check_against_measurements": {"summary": "This method failed its comparison with measurements on such contacts. Against 8 published barriers of cleanly laid or reacted contacts on bare 6H-SiC, it was 0.39 eV off (root mean square), and 0.18 eV too high on average. Seven more, on oxygen-covered 3C-SiC, were 0.71 eV too low. Over all 15, the difference between two contacts was 0.51 eV off, which is worse than the 0.41 eV of predicting none, and had the right sign in only 12 of 23 pairs that differ by 0.2 eV or more. Most compounds, and interface energies, are unchecked. The calculated gaps are 0.11 to 0.14 eV under the measured ones in Hara's thesis (Kyoto University). So these values are this method's, and aren't known to be a real contact's.", "properties": {}}, "notes": ["with one cell, the barrier is that of the arrangement found, and another search could give a different one", "on this polar face the barrier is rough, as the potential's slope in the semiconductor's middle is followed in a straight line to the face", "every interface is clean and at 0 K; the search lets the outer 3 to 4 Å of each crystal mix, which for a reactive metal can take up most or all of the contact, as that may be only 11 Å thick", "the search is short and can miss the lowest arrangement, and the barriers have no image lowering or band bending", "the k-mesh is shifted to leave out the zone's centre, so states at a band's very edge aren't sampled; a negative barrier means that the Fermi level lies in the band, and its size is rough", "VASP supplied the band edges' small steps from the k-mesh to the true extrema, and the spin–orbit shift", "the search could add or remove outer atoms, so the element that meets the contact needn't be the one that usually ends this face"], "electron_barrier_eV": 1.11, "hole_barrier_eV": 1.8, "hse06_band_gap_eV": 2.91, "interface_energy_J_per_m2": 1.99, "interface_energy_with_no_reservoir_J_per_m2": 2.55, "values_are": "means over the cells", "cells_without_a_result": 0, "barrier_standard_error_eV": 0.27, "barrier_standard_error_is": "from the 0.27 eV by which such a contact's cells usually scatter", "chemical_potentials_against_the_elements_eV": {"Si": -0.36, "C": -0.36, "Zr": -0.93, "Ga": -0.46}, "cells": [{"contact_face": "(110)", "contact_strains_percent": [4.3, -1.4], "area_angstrom2": 57.4, "formula": "C63Ga26Si64Zr17", "electron_barrier_eV": 1.11, "hole_barrier_eV": 1.8, "interface_energy_J_per_m2": 1.99, "rough_electron_barrier_at_the_opposite_face_eV": 1.09, "k_mesh": [4, 4, 1], "largest_force_eV_per_angstrom": 0.06, "relaxation_settled": true, "thickest_mixed_layer_angstrom": 0.2, "contact_atoms": 43, "contact_atoms_over_3.6_angstrom_from_the_semiconductors": 28, "structure_from_the_learned_potential": {"lattice_angstrom": [[-1.538, 7.993, 0.0], [-6.153, -5.329, 0.0], [0.115, -1.554, 37.119]], "species": ["Ga", "Ga", "Ga", "Ga", "Ga", "Ga", "Ga", "Zr", "Zr", "Zr", "Zr", "Zr", "C", "C", "C", "C", "C", "C", "C", "Si", "Si", "Si", "Si", "Si", "Si", "Si", "C", "C", "C", "C", "C", "C", "C", "Si", "Si", "Si", "Si", "Si", "Si", "Si", "C", "C", "C", "C", "C", "C", "C", "Si", "Si", "Si", "Si", "Si", "Si", "Si", "C", "C", "C", "C", "C", "C", "C", "Si", "Si", "Si", "Si", "Si", "Si", "Si", "C", "C", "C", "C", "C", "C", "C", "Si", "Si", "Si", "Si", "Si", "Si", "Si", "C", "C", "C", "C", "C", "C", "C", "Si", "Si", "Si", "Si", "Si", "Si", "Si", "C", "C", "C", "C", "C", "C", "C", "Si", "Si", "Si", "Si", "Si", "Si", "Si", "C", "C", "C", "C", "C", "C", "C", "Si", "Si", "Si", "Si", "Si", "Si", "Si", "C", "C", "C", "C", "C", "C", "C", "Si", "Si", "Si", "Si", "Si", "Si", "Si", "Ga", "Si", "Zr", "Zr", "Ga", "Ga", "Zr", "Zr", "Ga", "Ga", "Ga", "Ga", "Ga", "Ga", "Zr", "Zr", "Ga", "Ga", "Zr", "Zr", "Ga", "Ga", "Ga", "Ga", "Ga", "Ga", "Zr", "Zr", "Ga", "Ga", "Zr", "Zr"], "cartesian_positions_angstrom": [[-5.592, -4.075, -14.827], [-2.356, -1.804, -14.92], [-1.386, 5.747, -14.209], [-3.765, 3.716, -14.188], [-5.35, 1.727, -14.268], [-1.077, 3.079, -13.47], [-3.409, -0.449, -13.213], [-0.42, 0.103, -12.371], [-4.608, -2.839, -12.31], [-3.352, 2.003, -12.175], [-5.984, 0.009, -12.038], [-3.076, 5.264, -11.99], [-1.523, 6.231, -10.47], [-6.249, 3.579, -10.468], [-1.595, 0.913, -10.445], [-6.044, -1.734, -10.419], [-3.058, -1.89, -10.389], [-4.598, 0.923, -10.367], [-3.077, 3.517, -10.361], [-6.162, 1.837, -9.799], [-1.573, -0.879, -9.804], [-6.202, -3.503, -9.806], [-1.495, 4.39, -9.789], [-4.517, -0.896, -9.75], [-4.666, 4.362, -9.745], [-3.069, 1.756, -9.626], [-1.541, -0.894, -7.899], [-6.163, 1.786, -7.892], [-1.526, 4.444, -7.892], [-6.167, -3.54, -7.89], [-4.594, -0.883, -7.859], [-4.633, 4.415, -7.856], [-3.075, 1.773, -7.79], [-0.007, 0.007, -7.258], [-3.081, 5.321, -7.262], [-6.146, 0.008, -7.254], [-4.623, -2.666, -7.239], [-1.527, 2.675, -7.219], [-4.634, 2.658, -7.21], [-3.067, -0.016, -7.209], [-4.62, -2.666, -5.346], [-6.153, 0.003, -5.356], [-3.072, -0.005, -5.331], [-4.622, 2.661, -5.331], [-0.004, 0.002, -5.358], [-1.537, 2.67, -5.337], [-3.077, 5.327, -5.362], [-6.154, -3.554, -4.718], [-1.538, 4.445, -4.721], [-4.617, -0.89, -4.719], [-6.16, 1.776, -4.718], [-1.534, -0.892, -4.719], [-3.076, 1.776, -4.714], [-4.616, 4.442, -4.721], [-6.153, -3.553, -2.831], [-1.538, 4.441, -2.831], [-4.615, -0.888, -2.831], [-6.153, 1.776, -2.831], [-1.538, -0.888, -2.831], [-3.077, 1.776, -2.831], [-4.615, 4.441, -2.831], [-1.538, 0.888, -2.204], [-3.077, 3.553, -2.204], [-6.153, -1.776, -2.204], [-1.538, 6.217, -2.204], [-3.077, -1.776, -2.204], [-4.615, 0.888, -2.204], [-6.153, 3.553, -2.204], [-1.538, 0.888, -0.317], [-3.077, 3.553, -0.317], [-6.153, -1.776, -0.317], [-1.538, 6.217, -0.317], [-3.077, -1.776, -0.317], [-4.615, 0.888, -0.317], [-6.153, 3.553, -0.317], [-4.615, -2.664, 0.314], [-6.153, 0.0, 0.314], [-3.077, 0.0, 0.314], [-4.615, 2.664, 0.314], [0.0, 0.0, 0.314], [-1.538, 2.664, 0.314], [-3.077, 5.329, 0.314], [-4.615, -2.664, 2.206], [-6.153, 0.0, 2.206], [-3.077, 0.0, 2.206], [-4.615, 2.664, 2.206], [0.0, 0.0, 2.206], [-1.538, 2.664, 2.206], [-3.077, 5.329, 2.206], [-1.538, 0.888, 2.831], [-3.077, 3.553, 2.831], [-6.153, -1.776, 2.831], [-1.538, 6.217, 2.831], [-3.077, -1.776, 2.831], [-4.615, 0.888, 2.831], [-6.153, 3.553, 2.831], [-1.534, 0.888, 4.725], [-3.078, 3.547, 4.72], [-6.151, -1.774, 4.726], [-1.546, 6.221, 4.721], [-3.073, -1.772, 4.724], [-4.619, 0.885, 4.723], [-6.147, 3.554, 4.717], [-6.144, -3.554, 5.345], [-1.544, 4.444, 5.336], [-4.609, -0.889, 5.356], [-6.161, 1.778, 5.342], [-1.542, -0.883, 5.361], [-3.079, 1.766, 5.342], [-4.611, 4.446, 5.344], [-1.551, 4.446, 7.217], [-6.168, 1.778, 7.23], [-6.135, -3.555, 7.234], [-3.08, 1.762, 7.235], [-4.606, 4.452, 7.235], [-1.548, -0.876, 7.276], [-4.604, -0.889, 7.262], [-1.529, 2.663, 7.812], [-6.161, -0.009, 7.838], [-4.622, 2.669, 7.821], [-7.696, 2.673, 7.891], [-3.075, 5.338, 7.882], [-3.083, 0.004, 7.922], [-4.603, -2.667, 7.886], [-1.515, 2.654, 9.662], [-6.161, -0.031, 9.706], [-4.631, 2.662, 9.686], [-7.696, 2.67, 9.819], [-3.07, 5.342, 9.806], [-4.59, -2.674, 9.809], [-3.089, 0.007, 9.924], [-3.067, 1.868, 10.323], [-1.516, 4.393, 10.376], [-6.135, 1.739, 10.332], [-6.163, -3.516, 10.434], [-4.677, -0.904, 10.488], [-4.596, 4.39, 10.399], [-1.52, -0.886, 10.524], [-2.954, 3.527, 12.364], [-5.983, 1.196, 12.568], [-3.191, 0.59, 12.725], [-6.161, -1.66, 12.9], [-4.872, 5.893, 13.213], [-6.453, -4.512, 12.94], [-2.155, 6.073, 13.936], [-5.263, 3.321, 14.036], [-2.205, 2.843, 14.618], [-5.224, 0.249, 14.755], [-2.25, -0.102, 15.247], [-5.358, -2.808, 15.26], [-6.891, 2.102, 15.968], [-3.734, 4.727, 15.952], [-6.973, -0.947, 16.642], [-3.841, 1.765, 16.677], [-4.18, -1.012, 17.227], [-1.05, 1.593, 17.14], [-5.974, 4.214, 17.745], [-2.939, 6.844, 17.747], [-2.978, 3.844, 18.456], [-6.173, 1.277, 18.331], [-6.198, -2.024, 19.075], [-2.871, 0.826, 19.079], [-7.685, 3.052, 19.84], [-4.458, 5.528, 19.84], [-1.476, 5.402, 20.428], [-4.736, 2.543, 20.377], [-4.809, -0.288, 20.357], [-1.841, 2.497, 20.912], [-5.204, -2.735, 21.633], [-2.319, -0.251, 21.632]]}, "structure_relaxed_in_r2scan": {"lattice_angstrom": [[-1.538, 7.993, 0.0], [-6.153, -5.329, 0.0], [0.094, -1.636, 37.157]], "species": ["Ga", "Ga", "Ga", "Ga", "Ga", "Ga", "Ga", "Zr", "Zr", "Zr", "Zr", "Zr", "C", "C", "C", "C", "C", "C", "C", "Si", "Si", "Si", "Si", "Si", "Si", "Si", "C", "C", "C", "C", "C", "C", "C", "Si", "Si", "Si", "Si", "Si", "Si", "Si", "C", "C", "C", "C", "C", "C", "C", "Si", "Si", "Si", "Si", "Si", "Si", "Si", "C", "C", "C", "C", "C", "C", "C", "Si", "Si", "Si", "Si", "Si", "Si", "Si", "C", "C", "C", "C", "C", "C", "C", "Si", "Si", "Si", "Si", "Si", "Si", "Si", "C", "C", "C", "C", "C", "C", "C", "Si", "Si", "Si", "Si", "Si", "Si", "Si", "C", "C", "C", "C", "C", "C", "C", "Si", "Si", "Si", "Si", "Si", "Si", "Si", "C", "C", "C", "C", "C", "C", "C", "Si", "Si", "Si", "Si", "Si", "Si", "Si", "C", "C", "C", "C", "C", "C", "C", "Si", "Si", "Si", "Si", "Si", "Si", "Si", "Ga", "Si", "Zr", "Zr", "Ga", "Ga", "Zr", "Zr", "Ga", "Ga", "Ga", "Ga", "Ga", "Ga", "Zr", "Zr", "Ga", "Ga", "Zr", "Zr", "Ga", "Ga", "Ga", "Ga", "Ga", "Ga", "Zr", "Zr", "Ga", "Ga", "Zr", "Zr"], "cartesian_positions_angstrom": [[-5.68, -4.013, -14.88], [-2.388, -1.798, -14.969], [-1.439, 5.704, -14.245], [-3.729, 3.711, -14.239], [-5.596, 1.986, -14.099], [-1.078, 3.065, -13.478], [-3.381, -0.495, -13.236], [-0.49, 0.115, -12.395], [-4.588, -2.892, -12.319], [-3.362, 1.967, -12.212], [-6.008, -0.007, -12.058], [-3.084, 5.21, -11.996], [-1.527, 6.233, -10.481], [-6.226, 3.577, -10.438], [-1.592, 0.91, -10.448], [-6.059, -1.74, -10.423], [-3.071, -1.877, -10.388], [-4.609, 0.92, -10.369], [-3.087, 3.521, -10.364], [-6.162, 1.832, -9.797], [-1.575, -0.886, -9.81], [-6.191, -3.517, -9.803], [-1.5, 4.389, -9.792], [-4.536, -0.901, -9.75], [-4.666, 4.377, -9.732], [-3.08, 1.762, -9.657], [-1.538, -0.891, -7.9], [-6.166, 1.784, -7.888], [-1.526, 4.448, -7.897], [-6.17, -3.538, -7.886], [-4.593, -0.886, -7.857], [-4.625, 4.421, -7.846], [-3.072, 1.772, -7.812], [-0.006, 0.008, -7.257], [-3.076, 5.326, -7.26], [-6.144, 0.008, -7.256], [-4.623, -2.667, -7.239], [-1.53, 2.675, -7.228], [-4.63, 2.657, -7.221], [-3.066, -0.012, -7.218], [-4.618, -2.668, -5.344], [-6.15, 0.004, -5.355], [-3.071, -0.007, -5.333], [-4.619, 2.659, -5.335], [-0.002, 0.004, -5.354], [-1.54, 2.672, -5.339], [-3.072, 5.328, -5.357], [-6.156, -3.551, -4.719], [-1.534, 4.446, -4.721], [-4.617, -0.891, -4.719], [-6.158, 1.776, -4.719], [-1.533, -0.891, -4.719], [-3.077, 1.774, -4.716], [-4.614, 4.441, -4.722], [-6.153, -3.553, -2.831], [-1.538, 4.441, -2.831], [-4.615, -0.888, -2.831], [-6.153, 1.776, -2.831], [-1.538, -0.888, -2.831], [-3.077, 1.776, -2.831], [-4.615, 4.441, -2.831], [-1.538, 0.888, -2.204], [-3.077, 3.553, -2.204], [-6.153, -1.776, -2.204], [-1.538, 6.217, -2.204], [-3.077, -1.776, -2.204], [-4.615, 0.888, -2.204], [-6.153, 3.553, -2.204], [-1.538, 0.888, -0.317], [-3.077, 3.553, -0.317], [-6.153, -1.776, -0.317], [-1.538, 6.217, -0.317], [-3.077, -1.776, -0.317], [-4.615, 0.888, -0.317], [-6.153, 3.553, -0.317], [-4.615, -2.664, 0.314], [-6.153, 0.0, 0.314], [-3.077, 0.0, 0.314], [-4.615, 2.664, 0.314], [0.0, 0.0, 0.314], [-1.538, 2.664, 0.314], [-3.077, 5.329, 0.314], [-4.615, -2.664, 2.206], [-6.153, 0.0, 2.206], [-3.077, 0.0, 2.206], [-4.615, 2.664, 2.206], [0.0, 0.0, 2.206], [-1.538, 2.664, 2.206], [-3.077, 5.329, 2.206], [-1.538, 0.888, 2.831], [-3.077, 3.553, 2.831], [-6.153, -1.776, 2.831], [-1.538, 6.217, 2.831], [-3.077, -1.776, 2.831], [-4.615, 0.888, 2.831], [-6.153, 3.553, 2.831], [-1.535, 0.889, 4.722], [-3.078, 3.55, 4.716], [-6.151, -1.776, 4.723], [-1.546, 6.222, 4.718], [-3.072, -1.771, 4.722], [-4.62, 0.886, 4.719], [-6.146, 3.556, 4.714], [-6.142, -3.555, 5.346], [-1.544, 4.444, 5.338], [-4.608, -0.889, 5.353], [-6.162, 1.78, 5.342], [-1.54, -0.881, 5.364], [-3.08, 1.769, 5.342], [-4.609, 4.447, 5.348], [-1.548, 4.444, 7.215], [-6.166, 1.78, 7.224], [-6.136, -3.556, 7.231], [-3.082, 1.765, 7.228], [-4.603, 4.45, 7.236], [-1.547, -0.878, 7.276], [-4.602, -0.892, 7.252], [-1.529, 2.66, 7.818], [-6.158, -0.01, 7.833], [-4.622, 2.667, 7.833], [-7.694, 2.673, 7.896], [-3.068, 5.336, 7.896], [-3.085, 0.007, 7.915], [-4.602, -2.67, 7.89], [-1.523, 2.651, 9.662], [-6.161, -0.021, 9.69], [-4.632, 2.657, 9.7], [-7.688, 2.681, 9.826], [-3.056, 5.338, 9.823], [-4.584, -2.679, 9.806], [-3.093, 0.008, 9.903], [-3.063, 1.868, 10.339], [-1.5, 4.383, 10.406], [-6.138, 1.734, 10.328], [-6.168, -3.502, 10.461], [-4.686, -0.902, 10.481], [-4.589, 4.394, 10.414], [-1.521, -0.878, 10.498], [-3.029, 3.496, 12.386], [-5.986, 1.114, 12.569], [-3.215, 0.52, 12.728], [-6.162, -1.731, 12.899], [-4.898, 5.813, 13.253], [-6.467, -4.563, 12.994], [-2.141, 5.95, 13.986], [-5.305, 3.256, 14.04], [-2.242, 2.775, 14.638], [-5.225, 0.165, 14.77], [-2.241, -0.203, 15.274], [-5.397, -2.896, 15.32], [-6.908, 2.046, 15.99], [-3.786, 4.686, 16.005], [-6.997, -1.018, 16.64], [-3.864, 1.685, 16.684], [-4.187, -1.11, 17.221], [-1.092, 1.536, 17.198], [-6.019, 4.119, 17.761], [-2.939, 6.793, 17.772], [-3.017, 3.772, 18.458], [-6.141, 1.128, 18.344], [-6.178, -2.014, 19.09], [-2.991, 0.705, 19.094], [-7.719, 3.011, 19.835], [-4.565, 5.547, 19.804], [-1.561, 5.354, 20.448], [-4.791, 2.53, 20.391], [-4.916, -0.266, 20.575], [-1.89, 2.437, 20.885], [-5.241, -2.783, 21.702], [-2.361, -0.332, 21.672]]}}], "notes_on_the_results": {"notes": ["the search could add or remove atoms at the chemical potentials given, as if from a reservoir, and the interface energy includes what that gained; had the two crystals been their only source, with pure elements left over, the same cells would give 2.55 J/m², or less if those elements reacted in turn"]}, "run_times": ["structure search with the learned potential PET-MAD (170 atoms): 536 s on 16 vCPUs (Intel Xeon).", "r²SCAN relaxation in our DFT code (170 atoms): 271 s on 16 vCPUs (AMD EPYC).", "r²SCAN single point in our DFT code (170 atoms): 356 s on 16 vCPUs (AMD EPYC)."]}